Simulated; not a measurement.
{"material": "amorphous SiO₂/largely crystalline HfO₂ with an oxide layer of 50% Dy and 50% Sr", "family": "dipole layers between amorphous silica and largely crystalline hafnia", "design": {"dopant": "Dy", "codopant": "Sr", "share": 50}, "added_cations_1e14_per_cm2": {"Dy": 3.63, "Sr": 3.63}, "method": "Learned potentials made this structure. NEP89 quenched the two films, and PET-MAD relaxed them, and then, with every mass set to 25 u, melted the middle of the stack at 5000 K, held it at 3200 K for 4.5 ps, cooled it to 1400 K in 9 ps and then to 100 K, and relaxed it. r²SCAN in our DFT code at 500 eV (PAW, Γ point, dipole correction) then relaxed it for up to 12 steps, towards 0.12 eV/Å. Atoms tagged 0 stayed where the potentials put them, and those tagged 2 moved as one body. The undoped stacks' and crystalline oxides' values were calculated beforehand in our DFT code, with the same PAW files. A threshold shift is the vacuum step of a blank, which is the same stack with a layer of HfO₂, less this stack's. The learned potential is poor for open 4f shells, so it melted Y in place of Dy, and only the DFT relaxation tells the two apart. There Dy is trivalent, with its 4f electrons held in the core, so their levels are left out of the gap.", "check_against_measurements": "This method missed its check: for six elements, differences between mean shifts were 0.32 V off, where 0.25 was allowed and predicting no change gives 0.44. That supports a large change's direction, and not its size. The other quantities are unchecked. Measured with Dy alone, in other stacks: about −0.25 V from a 1 nm cap, of which an unknown share reached the interface (Van Elshocht et al., Journal of Vacuum Science and Technology B 27, 209, 2009). Measured with Sr alone, in other stacks: the most negative of five caps of unknown dose (Kirsch et al., Applied Physics Letters, 2008), whose shifts were 0.25 to 0.6 V in size (Sivasubramani et al., VLSI Symposium 2007).", "limits": "There is no silicon channel, gate metal or fixed charge, and the layer was put at the interface by hand. The potentials have no explicit long-range electrostatics. PET-MAD's energies favour large dipoles more than r²SCAN's do, so it probably exaggerates differences between layers. The slab's free faces can set its gap. The melt's height is fixed by an assumed volume for each oxide, which the added thickness mostly repeats.", "note": "This is one small glass. Its step scatters from glass to glass by 0.6 to 1.2 V, depending on the layer, so only the mean of many is a prediction. A state's shares are as our DFT code divides it among the atoms, and another division would give other shares.", "caution": "Some of these results are doubtful; see the notes after them.", "zero_of_the_shifts": "The blank only adds HfO₂ to HfO₂, which should shift nothing, yet its vacuum step lies 0.26 ± 0.05 V from that of the stack with no layer, for an unknown cause. So the zero of these shifts is unsure by about that much, and those from the blank were mostly more negative than the measured ones.", "threshold_shift_of_all_cells_V": {"mean": -0.905, "standard_error": 0.085, "cells": 127, "mean_from_the_stack_with_no_layer": -0.65}, "r2SCAN": {"vacuum_step_hafnia_less_silica_eV": -0.415, "slab_gap_eV": 4.179, "highest_filled_state_shares": {"O": 0.95, "Si": 0.0, "Hf": 0.01, "Sr": 0.0, "Dy": 0.03}, "lowest_empty_state_shares": {"O": 0.4, "Si": 0.0, "Hf": 0.6, "Sr": 0.0, "Dy": 0.0}, "threshold_shift_V": -1.508, "largest_force_left_eV_per_angstrom": 0.072, "dopants": {"Dy": {"effective_coordination_number": 5.38, "oxygen_bond_angstrom": 2.28, "share_of_its_oxygens_on_Si": 0.44, "share_of_its_oxygens_on_Hf": 0.56}, "Sr": {"effective_coordination_number": 5.19, "oxygen_bond_angstrom": 2.526, "share_of_its_oxygens_on_Si": 0.68, "share_of_its_oxygens_on_Hf": 0.32}}, "Si_O_Si_bridges": 43, "oxygens_on_one_Si": 10, "O_O_bonds": 0}, "structure_from_the_learned_potentials": {"cell_angstrom": [10.5, 10.5, 29.0], "elements": "O O O O O Si O Si O O O O Si O Si O Si O Si O O O O Si O Si Si Si O Si O O O Si O Si Si O Si Si O O Si O O Si O Si O O O O O O O Si Si O O O O Si O O O O O O Si O O Si O O O O Hf O Hf Hf Hf Hf O O O O O O O Hf O O O O O O Hf O Hf Hf O O O O O O Hf O O O O Hf O Hf O O O Hf O Hf O O O O Hf O O O O O Hf Hf Hf O O Hf Hf O O Hf O Hf Hf Hf Sr O Dy O O O Sr Sr Dy Dy O O O Sr O O O Dy", "tags": "111010001010100110011111111010010001111111010010001100111010000001000010112111222221212221211121221211112122112121212222221122122212111112112112111111111111111111", "positions_angstrom": [[4.328, 1.853, 10.319], [2.411, 7.792, 9.925], [6.005, 5.856, 11.664], [7.817, 4.798, 8.011], [0.633, 2.493, 13.743], [1.522, 1.25, 6.26], [5.402, 3.393, 7.754], [4.64, 0.647, 6.391], [2.486, 0.696, 13.418], [2.52, 8.545, 5.44], [3.933, 4.317, 9.842], [1.077, 5.396, 6.74], [4.642, 0.479, 9.532], [9.558, 6.74, 7.972], [8.636, 4.002, 6.854], [9.489, 1.134, 9.526], [1.988, 6.79, 11.1], [3.071, 0.876, 6.146], [10.462, 2.067, 8.613], [3.574, 9.238, 14.806], [0.932, 7.325, 12.164], [7.614, 6.783, 9.809], [1.034, 9.067, 14.222], [0.347, 4.425, 10.512], [0.369, 0.737, 11.766], [4.626, 5.526, 12.507], [2.259, 10.118, 14.654], [1.106, 8.886, 6.157], [0.103, 4.391, 12.114], [4.436, 5.568, 5.759], [0.708, 10.421, 5.697], [0.643, 3.054, 9.737], [4.964, 9.688, 5.757], [10.241, 6.297, 6.552], [1.336, 2.779, 5.654], [6.785, 10.03, 11.701], [3.734, 3.157, 11.007], [8.576, 2.088, 11.995], [1.455, 1.626, 12.613], [9.331, 0.96, 11.174], [3.349, 6.343, 11.905], [9.386, 4.946, 10.045], [2.011, 4.146, 6.287], [6.435, 8.427, 11.709], [1.316, 8.785, 7.784], [4.153, 4.334, 8.238], [1.516, 0.222, 15.96], [5.995, 3.208, 6.229], [0.04, 7.7, 5.774], [4.352, 5.691, 7.379], [1.49, 5.492, 10.239], [4.666, 5.788, 14.061], [7.597, 3.036, 6.124], [9.241, 5.176, 5.885], [3.262, 10.102, 9.468], [0.508, 4.162, 13.666], [7.125, 7.023, 11.358], [9.753, 3.099, 7.595], [8.333, 6.784, 12.392], [5.626, 4.54, 5.364], [3.855, 8.33, 7.679], [4.02, 8.399, 6.049], [4.667, 7.1, 5.313], [5.421, 1.825, 5.625], [1.115, 1.322, 7.805], [5.946, 10.469, 10.361], [2.792, 3.655, 7.64], [5.012, 0.698, 7.975], [2.661, 8.774, 8.701], [3.067, 4.83, 5.245], [4.506, 3.868, 12.267], [8.626, 5.834, 8.94], [3.97, 5.397, 17.9], [3.956, 7.878, 18.061], [2.287, 1.982, 23.754], [4.542, 2.633, 18.708], [3.947, 9.346, 19.519], [6.051, 8.104, 19.402], [7.537, 8.38, 23.327], [2.286, 5.793, 22.232], [0.537, 8.381, 23.33], [0.537, 3.129, 23.329], [7.537, 6.906, 21.939], [9.277, 0.319, 20.157], [0.536, 9.631, 21.745], [4.068, 0.134, 17.99], [0.538, 1.658, 21.939], [5.788, 7.235, 23.753], [0.537, 4.381, 21.747], [5.68, 6.645, 18.044], [9.285, 9.674, 23.7], [10.318, 10.174, 17.882], [2.36, 3.048, 19.872], [9.047, 10.174, 14.843], [9.286, 1.982, 23.753], [9.346, 3.039, 19.727], [4.037, 8.379, 23.33], [7.536, 1.657, 21.939], [5.911, 1.219, 18.08], [5.786, 5.793, 22.231], [6.321, 7.155, 16.271], [7.268, 2.592, 18.619], [5.798, 5.284, 19.994], [7.597, 10.488, 18.061], [2.286, 7.233, 23.755], [9.242, 8.232, 19.614], [5.786, 0.544, 22.229], [9.287, 7.233, 23.754], [5.744, 0.163, 20.04], [1.998, 8.214, 19.567], [4.035, 4.379, 21.748], [0.335, 9.372, 19.658], [7.536, 9.63, 21.743], [2.217, 6.736, 18.189], [4.035, 9.629, 21.746], [7.085, 3.869, 14.692], [2.284, 9.674, 23.703], [2.286, 0.544, 22.23], [0.537, 6.908, 21.94], [9.287, 0.545, 22.228], [5.786, 1.984, 23.754], [5.786, 4.425, 23.705], [9.749, 4.524, 14.599], [9.384, 5.469, 20.13], [7.536, 3.129, 23.33], [4.037, 1.657, 21.94], [2.293, 5.589, 20.063], [4.036, 6.906, 21.943], [7.534, 4.38, 21.746], [2.284, 4.424, 23.706], [7.772, 4.388, 19.58], [9.287, 5.794, 22.23], [7.599, 9.33, 19.705], [2.777, 2.672, 16.633], [6.092, 1.277, 16.07], [2.665, 1.671, 18.343], [3.949, 4.31, 19.643], [9.286, 4.423, 23.703], [2.309, 0.214, 19.97], [9.163, 1.514, 18.349], [5.787, 9.675, 23.702], [0.574, 4.087, 19.62], [10.431, 9.245, 16.055], [4.037, 3.129, 23.331], [2.469, 7.021, 14.472], [0.911, 4.998, 17.84], [7.898, 1.663, 14.797], [1.836, 4.653, 14.402], [9.221, 2.228, 16.467], [0.656, 2.263, 18.273], [7.965, 4.288, 12.464], [5.864, 9.342, 15.173], [0.747, 3.278, 16.29], [9.677, 8.412, 13.171], [2.322, 2.682, 11.691], [1.249, 7.715, 16.778], [8.472, 10.039, 11.419], [4.581, 3.539, 15.166], [9.356, 7.552, 15.182], [7.453, 5.415, 17.869], [6.519, 0.183, 13.128], [8.028, 5.737, 15.71]]}, "structure_after_r2SCAN": {"cell_angstrom": [10.5, 10.5, 29.0], "elements": "O O O O O Si O Si O O O O Si O Si O Si O Si O O O O Si O Si Si Si O Si O O O Si O Si Si O Si Si O O Si O O Si O Si O O O O O O O Si Si O O O O Si O O O O O O Si O O Si O O O O Hf O Hf Hf Hf Hf O O O O O O O Hf O O O O O O Hf O Hf Hf O O O O O O Hf O O O O Hf O Hf O O O Hf O Hf O O O O Hf O O O O O Hf Hf Hf O O Hf Hf O O Hf O Hf Hf Hf Sr O Dy O O O Sr Sr Dy Dy O O O Sr O O O Dy", "tags": "111010001010100110011111111010010001111111010010001100111010000001000010112111222221212221211121221211112122112121212222221122122212111112112112111111111111111111", "positions_angstrom": [[4.637, 1.737, 10.354], [2.517, 7.75, 9.899], [6.055, 5.682, 11.528], [7.817, 4.798, 8.011], [0.799, 2.241, 13.477], [1.522, 1.25, 6.26], [5.402, 3.393, 7.754], [4.64, 0.647, 6.391], [2.679, 0.442, 13.1], [2.52, 8.545, 5.44], [4.001, 4.198, 9.83], [1.077, 5.396, 6.74], [4.714, 0.362, 9.518], [9.558, 6.74, 7.972], [8.636, 4.002, 6.854], [9.462, 1.111, 9.458], [2.113, 6.64, 10.975], [3.071, 0.876, 6.146], [10.462, 2.067, 8.613], [3.832, 8.94, 14.388], [1.002, 7.069, 12.009], [7.654, 6.785, 9.815], [1.279, 8.835, 13.92], [0.421, 4.409, 10.398], [0.509, 0.492, 11.515], [4.718, 5.343, 12.431], [2.536, 9.847, 14.325], [1.106, 8.886, 6.157], [0.195, 4.276, 11.976], [4.436, 5.568, 5.759], [0.708, 10.421, 5.697], [0.678, 3.004, 9.702], [4.964, 9.688, 5.757], [10.241, 6.297, 6.552], [1.336, 2.779, 5.654], [6.882, 9.854, 11.571], [3.881, 2.999, 10.954], [8.766, 1.82, 12.038], [1.612, 1.372, 12.358], [9.435, 0.752, 11.075], [3.448, 6.146, 11.782], [9.446, 4.925, 9.976], [2.011, 4.146, 6.287], [6.544, 8.267, 11.817], [1.316, 8.785, 7.784], [4.153, 4.334, 8.238], [1.881, -0.087, 15.699], [5.995, 3.208, 6.229], [0.04, 7.7, 5.774], [4.352, 5.691, 7.379], [1.59, 5.414, 10.026], [4.819, 5.649, 13.965], [7.597, 3.036, 6.124], [9.241, 5.176, 5.885], [3.256, 10.11, 9.46], [0.724, 3.923, 13.453], [7.175, 6.859, 11.383], [9.753, 3.099, 7.595], [8.378, 6.514, 12.383], [5.626, 4.54, 5.364], [3.855, 8.33, 7.679], [4.02, 8.399, 6.049], [4.667, 7.1, 5.313], [5.421, 1.825, 5.625], [1.115, 1.322, 7.805], [5.993, 10.151, 10.222], [2.792, 3.655, 7.64], [5.012, 0.698, 7.975], [2.661, 8.774, 8.701], [3.067, 4.83, 5.245], [4.626, 3.692, 12.221], [8.626, 5.834, 8.94], [4.347, 4.907, 17.427], [4.289, 7.397, 17.628], [2.662, 1.454, 23.294], [4.886, 2.166, 18.189], [4.315, 8.866, 19.08], [6.372, 7.645, 19.019], [7.912, 7.851, 22.867], [2.66, 5.265, 21.772], [0.911, 7.852, 22.87], [0.912, 2.601, 22.87], [7.912, 6.378, 21.479], [9.623, -0.208, 19.72], [0.911, 9.103, 21.285], [4.457, -0.365, 17.526], [0.912, 1.13, 21.48], [6.163, 6.706, 23.294], [0.912, 3.853, 21.287], [6.027, 6.197, 17.665], [9.659, 9.145, 23.241], [10.697, 9.798, 17.525], [2.737, 2.542, 19.389], [9.307, 9.834, 14.47], [9.66, 1.454, 23.293], [9.703, 2.556, 19.34], [4.412, 7.851, 22.871], [7.91, 1.128, 21.479], [6.273, 0.76, 17.695], [6.161, 5.265, 21.772], [6.712, 6.855, 15.967], [7.615, 2.126, 18.246], [6.15, 4.801, 19.554], [7.957, 10.002, 17.607], [2.661, 6.704, 23.296], [9.61, 7.74, 19.075], [6.16, 0.016, 21.769], [9.661, 6.704, 23.295], [6.112, -0.314, 19.601], [2.384, 7.697, 19.221], [4.409, 3.851, 21.288], [0.717, 8.857, 19.218], [7.911, 9.102, 21.284], [2.558, 6.27, 17.809], [4.409, 9.101, 21.286], [7.358, 3.624, 14.39], [2.659, 9.146, 23.244], [2.661, 0.016, 21.77], [0.912, 6.379, 21.48], [9.661, 0.016, 21.768], [6.161, 1.455, 23.294], [6.161, 3.897, 23.246], [10.061, 4.225, 14.501], [9.759, 4.982, 19.662], [7.911, 2.6, 22.87], [4.412, 1.129, 21.481], [2.676, 5.082, 19.61], [4.411, 6.378, 21.483], [7.909, 3.852, 21.286], [2.658, 3.896, 23.247], [8.133, 3.911, 19.155], [9.662, 5.265, 21.771], [7.978, 8.837, 19.246], [3.087, 2.273, 16.205], [6.411, 0.939, 15.714], [2.998, 1.165, 17.83], [4.31, 3.802, 19.184], [9.661, 3.894, 23.243], [2.675, -0.286, 19.497], [9.512, 1.059, 17.958], [6.162, 9.146, 23.243], [0.941, 3.585, 19.181], [10.719, 8.919, 15.73], [4.411, 2.6, 22.871], [2.594, 6.754, 14.275], [1.276, 4.554, 17.421], [8.156, 1.374, 14.43], [2.116, 4.374, 14.054], [9.538, 1.79, 16.097], [0.993, 1.814, 17.864], [8.003, 4.02, 12.191], [6.086, 9.017, 14.906], [1.036, 2.848, 15.922], [9.817, 8.182, 12.959], [2.439, 2.467, 11.46], [1.532, 7.396, 16.521], [8.552, 9.841, 11.211], [4.958, 3.37, 15.164], [9.725, 7.247, 14.908], [7.764, 4.951, 17.45], [6.657, 0.114, 12.935], [8.374, 5.452, 15.391]]}, "notes_on_the_results": {"known_limit": "Where our DFT code holds a lanthanide's 4f shell in the core, it uses pslibrary's PAW files with an added f projector. That projector was set by agreement with VASP, so a repeat in VASP isn't wholly independent. "}, "run_times": ["melt and quench of 2 cells with the learned potential PET-MAD, 64 runs (162 atoms): 2,756 to 5,917 s each on 4 vCPUs (AMD EPYC, Intel Xeon).", "r²SCAN relaxation in our DFT code, 128 runs (162 atoms): 117 to 657 s each on 16 vCPUs (AMD EPYC, Intel Xeon).", "HSE06 single point in our DFT code, 3 runs (162 atoms): 577 to 1,061 s each on 16 vCPUs (AMD EPYC, Intel Xeon)."]}